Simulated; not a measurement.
{"formula": "AgTeSe2", "space_group": "I4/mmm", "property": "plasma frequency and Fermi velocity", "method": {"name": "r²SCAN", "program": "The DFT code and BoltzTraP2 26.3.1", "known_error": "In our tests on 28 metals, its plasma frequencies missed the measured ones by 13% in the median and were mostly too high, most of all in the magnets Fe and FeSn, at 1.7 and 2.6 times the measured."}, "notes": ["BoltzTraP2 interpolated the bands from 3610 irreducible k-points. The sums over the Fermi surface are at 300 K, without spin–orbit coupling. The plasma frequency is Drude's, unscreened. All electrons are taken to have one mean free path λ, which isn't calculated. Correlations that make electrons heavier are left out."], "caution": "The crystal's structure or ground state is in some doubt; see the notes after the results.", "values": {"plasma_frequency_eV": 7.09, "rms_fermi_velocity_1e5_m_per_s": 9.6, "resistivity_times_mean_free_path_1e-16_ohm_m2": 10.6, "lowest_plasma_frequency_eV": 7.09, "highest_plasma_frequency_eV": 7.11, "resistivity_times_mean_free_path_along_best_axis_1e-16_ohm_m2": 10.4, "resistivity_times_mean_free_path_along_worst_axis_1e-16_ohm_m2": 10.7}, "structure": {"cell": {"a": 5.773, "c": 5.65}, "sites": [["Ag", "2a", 0, 0, 0], ["Te", "2b", 0, 0, 0.5], ["Se", "4c", 0, 0.5, 0]], "relaxed_in": "r²SCAN", "starting_structure": "a calculated one from the Alexandria database"}, "ground_state": {"method": "r²SCAN", "program": "dft", "energy_above_hull_meV_per_atom": 68, "magnetic_order": "none"}, "notes_on_the_results": {"notes": ["The plasma frequency is 7.09 eV in the ab plane and 7.11 along c, with a root mean square of 7.09. On their own k-mesh, these sums have 0.49 states per eV and atom at the Fermi level.", "The resistivity times λ is 10.7 × 10⁻¹⁶ Ω m² in the ab plane and 10.4 along c, with a harmonic mean of 10.6.", "The remaining notes are on the crystal's structure and ground state.", "Another structure of this formula, one from Alexandria in space group P4/mmm, lies 18 meV per atom below the crystal."]}, "run_times": {"this_property": ["r²SCAN single point with band energies, 7 runs (4 atoms, 8×8×8 k-mesh): from 12 s (bands at 84 k-points) to 22 s (bands at 320 k-points) on 4 vCPUs (Intel Xeon), summing to 2.1 min.", "r²SCAN single point with band energies, 3 runs (4 atoms, 8×8×8 k-mesh): from 6 s (bands at 1,269 k-points) to 10 s (bands at 1,805 k-points) on 16 vCPUs (AMD EPYC), summing to 24 s.", "BoltzTraP2, band interpolation and Boltzmann transport, 4 runs (4 atoms, 4 bands): from 8 s (196 irreducible k-points) to 15 s (1,269 irreducible k-points) on 4 vCPUs (AMD EPYC), summing to 41 s.", "BoltzTraP2, band interpolation and Boltzmann transport (4 atoms, 4 bands, 3,610 irreducible k-points): 64 s on 32 vCPUs (Intel Xeon).", "Together these used 52 vCPU-minutes."]}}